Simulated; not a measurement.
{"formula": "CuGaTeSe", "space_group": "Cc", "property": "point defect", "of": {"defect": "Mg on Cu's site"}, "method": {"name": "r²SCAN+rVV10 supercell at one k-point, searched from several starting structures in PBEsol, corrected for its size, and set against HSE06's band edges", "program": "VASP 6.6.1, with our DFT code for the band edges and the permittivity, and pydefect 0.10.1 for the correction"}, "notes": ["Charges from +1 to −1 were calculated, in a supercell of 48 atoms whose images lie 10.8 Å apart. There, at one mean-value k-point, away from Γ, VASP relaxed eleven defect structures with PBEsol, and then, with r²SCAN+rVV10, the best at each charge that the defect held. A relaxation stops, often at its first step in the second functional, once it is predicted to gain under 4 meV more in the first or 8 meV in the second, and that gain is counted. One that runs out of steps may have up to 50 meV left. The size correction (after Kumagai and Oba) uses a static permittivity of 12.4 to 13.5 by axis.", "Only the nearest neighbours are listed, so longer bonds may be left out.", "The remaining notes are on the crystal's structure and ground state.", "r²SCAN+rVV10 puts Cu's and Ag's filled d levels too high, so such a compound's gap is typically 0.6 to 1.1 eV too narrow, and can close."], "structure": {"cell": {"a": 8.189, "b": 8.187, "c": 7.026, "beta": 125.01}, "sites": [["Cu", "4a", 0, 0.138, 0], ["Ga", "4a", 0.0242, 0.3854, 0.4995], ["Te", "4a", 0.1337, 0.1195, 0.7503], ["Se", "4a", 0.1417, 0.3725, 0.2492]], "relaxed_in": "r²SCAN+rVV10", "starting_structure": "a calculated one from the Open Quantum Materials Database"}, "values": {"host_band_gap_eV": 1.36, "stable_charges": [1, 0], "transition_levels": [{"charges": "+1/0", "above_valence_band_eV": 1.35, "below_conduction_band_eV": 0.01, "kind": "shallow donor"}], "formation_energy_with_fermi_level_at_valence_band_top_eV": {"+1": 0.19, "0": 1.54, "-1": 3.08}, "formation_energy_with_fermi_level_in_mid_gap_eV": 0.87, "growth_for_these_energies": {"favours_the_defect": "most", "chemical_potentials_from_elements_at_0_K_eV": {"Mg": -2.06, "Cu": 0.0}, "in_equilibrium_with": ["the phases into which the crystal would decompose, in its place", "solid CuGaSe₂ from the Materials Project", "solid GaSe from the Materials Project", "solid MgSe from the Materials Project"]}}, "ground_state": {"method": "r²SCAN+rVV10", "program": "our DFT code", "energy_above_hull_meV_per_atom": 14, "magnetic_order": "none"}, "notes_on_the_results": {"notes": ["Aligned by the mean electrostatic potential, HSE06's valence-band top lies 0.47 eV below r²SCAN+rVV10's, and its conduction-band bottom 0.23 eV above r²SCAN+rVV10's, whose gap is 0.67 eV with the supercell's settings. These values leave out spin–orbit coupling, which narrows the ground state's gap by 0.08 eV. Unless it is said below, a deep level stays put while those edges move, so its depth changes by that edge's shift.", "The level (+1/0) is shallow: no deeper state of its electron was found by a search that began in PBEsol, and a hydrogen-like model with a calculated band mass of 0.1 free-electron masses binds it by under 0.01 eV. No negative state was found to be stable in the gap (though the crossing (+1/−1) lies only 0.08 eV inside the conduction band).", "At a charge of +1, it has 2 Se at 2.53 Å and 2 Te at 2.72 Å, where Cu had 2 Se at 2.40 Å and 2 Te at 2.55 Å.", "At a charge of −1 it or the atoms near it can rearrange, but the best such structure that was found misses being stable by 0.18 eV where it comes nearest: it has 2 Se at 2.51 to 2.58 Å, 2 Te at 2.77 to 2.80 Å and 1 Ga at 2.81 Å, where Cu had 2 Se at 2.40 Å and 2 Te at 2.55 Å, and one Ga atom has moved 1.6 Å towards the defect's site.", "These energies put the crystal 14 meV per atom above its competing phases of other formulas, which is within the functional's error, so it is taken as level with them, which narrows the chemical potentials' range or fixes them.", "At a charge of −1 the extra electrons spread widely from each of the search's usual starting structures that settled in PBEsol, whose conduction band lies too low. So four distorted starting structures were relaxed again at a k-point where that band lies 0.34 eV higher. The lowest structure that kept those electrons localised was relaxed in r²SCAN+rVV10 at the usual k-point, and kept them there too."], "on_the_method": {"known_error": "Twenty donors' levels were 0.15 eV from measured ones on average, but the seven deeper than 0.1 eV were 0.4 off and the worst 1.4; formation energies were 0.5 eV off for Schottky and Frenkel pairs, nearly all in halides, and a like calculation of neutral oxygen vacancies was 0.8 eV off."}}, "run_times": {"this_property": ["Our DFT code, r²SCAN single point, 2 runs (8 atoms): 7 s (60 k-points) and 16 s (200 k-points) on 4 vCPUs (AMD EPYC).", "Our DFT code, r²SCAN single point with band energies (8 atoms, 128 k-points, bands at 172 k-points): 19 s on 16 vCPUs (AMD EPYC).", "Our DFT code, r²SCAN single point with band energies (8 atoms, 128 k-points, bands at 5 k-points): 12 s on 4 vCPUs (AMD EPYC).", "Our DFT code, HSE06 single point with band energies (8 atoms, 75 k-points, bands at 2 k-points): 2.0 min on 16 vCPUs (AMD EPYC).", "Our DFT code, r²SCAN single point with band energies (8 atoms, 100 k-points, bands at 4 k-points): 14 s on 4 vCPUs (AMD EPYC).", "Our DFT code, r²SCAN DFPT Γ-point phonons, permittivity and Born charges with their ground state (8 atoms, 200 k-points, further k-points of its own for the field's response): 4.8 min on 16 vCPUs (AMD EPYC).", "pydefect, finite-size charge corrections, 12 runs: 2 to 3 s each on 4 vCPUs (AMD EPYC), summing to 28 s.", "Its runs, timed or not, include those on the perfect crystal, and any on an element, but not those behind its hull of competing phases."]}}